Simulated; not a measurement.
{"formula": "Ba2TcF8", "space_group": "C2/m", "property": "relaxed structure and formation energy", "method": {"name": "r²SCAN", "program": "dft", "known_error": "On oxides and halides in our tests, it missed measured formation enthalpies by 0.07 eV per atom and volumes by 1% on average. Its competing phases and elements may have used any of our builds. Put on one zero, their energies agreed within 0.13 meV per atom in nine of ten, but about one magnetic run in fifty ended in another state."}, "notes": ["A learned potential took the relaxation's first steps, and DFT finished it. No distortion of lower symmetry was looked for, except any that an order of spins or orbitals brings, so the crystal may be unstable against one.", "The hull is built from a list of measured and predicted phases of these elements, in the same method. Most of those were relaxed by a learned potential and then loosely by DFT, which in a few left the potential's cell as it was.", "In our tests the cohesive energies of 22 transition metals missed by 0.4 eV per atom on average, and a compound carries its elements' errors in proportion.", "The density takes Tc's mass number as 98.", "A label such as F1 counts that element's sites, in the structure's order.", "The formation energy is relative to bcc Ba, hcp Tc and F₂ molecules.", "Our list of phases has no other structure of this formula, so none was compared.", "Technetium has no stable isotope, so this crystal is radioactive.", "r²SCAN can choose the wrong magnetic order, or give one to a crystal that really has none."], "caution": "Some of these results are doubtful; see the notes after them.", "structure": {"cell": {"a": 10.686, "b": 8.011, "c": 4.938, "beta": 109.44}, "sites": [["Ba", "4i", 0.3354, 0, 0.6398], ["Tc", "2a", 0, 0, 0], ["F", "4i", 0.1118, 0, 0.7657], ["F", "4i", 0.4108, 0, 0.1925], ["F", "8j", 0.1179, 0.1689, 0.2412]], "relaxed_in": "r²SCAN", "before_relaxation": {"source": "a calculated one from the Alexandria database", "space_group": "C2/m", "cell": {"a": 10.826, "b": 8.125, "c": 5.011, "beta": 109.5}, "sites": [["Ba", "4i", 0.3362, 0, 0.6415], ["Tc", "2a", 0, 0, 0], ["F", "4i", 0.1136, 0, 0.7703], ["F", "4i", 0.4108, 0, 0.1938], ["F", "8j", 0.1176, 0.1687, 0.2433]]}}, "values": {"formation_energy_eV_per_atom": -3.439, "energy_above_hull_meV_per_atom": 44, "cohesive_energy_eV_per_atom": 5.02, "band_gap_eV": 2.66, "gap_is_direct": false, "least_direct_gap_eV": 3.82, "density_g_per_cm3": 4.37, "volume_Å3_per_atom": 18.12, "magnetic_order": "ferromagnetic", "kind_of_order_is_decided_in_this_method": false, "net_moment_μB_per_formula_unit": 3.0, "dimensions_of_bonding": 3, "is_polar": false, "nearest_neighbours_Å": {"Tc–F": 1.92, "Ba–F": 2.56}, "neighbours": {"Ba": "8 F at 2.56 to 2.84 Å [BaF₈ triangular dodecahedron]", "Tc": "6 F (2 at 1.92 and 4 at 1.96 Å) [TcF₆ octahedron]", "F1": "1 Tc at 1.92 Å and 1 Ba at 2.66 Å", "F2": "3 Ba (1 at 2.56, 1 at 2.58 and 1 at 2.59 Å)", "F3": "1 Tc at 1.96 Å and 2 Ba at 2.73 and 2.84 Å"}, "shortest_distances_of_other_pairs_Å": {"Ba–Tc": 3.91}, "lowest_mixture_of_other_formulas": [{"formula": "BaTcF6", "space_group": "R-3", "share_of_atoms": 0.727, "formation_energy_eV_per_atom": -3.221, "structure_is_by_analogy": true}, {"formula": "BaF2", "space_group": "Fm-3m", "share_of_atoms": 0.273, "formation_energy_eV_per_atom": -4.183, "structure_is_from": "the Materials Project"}], "energy_above_that_mixture_meV_per_atom": 44}, "notes_on_the_results": {"notes": ["Another state ties with parallel spins, which are shown by convention.", "The lowest orders that were compared lie within 1 meV per magnetic atom of each other, so in this method the crystal would order only below about 10 K, if at all, unless other pairs of spins couple more strongly.", "Through its 8 F, Ba shares edges with 4 Ba and 1 Tc, and corners with 2 Ba and 3 Tc. Through its 6 F, Tc shares edges with 2 Ba, and corners with 6 Ba.", "The relaxed crystal is itself among the listed phases, one from Alexandria.", "The magnetic order is undecided, since the lowest states are too close to rank with confidence.", "The band gap runs from the top of the valence bands at the zone-boundary point k = (1, 0, 0) in the majority spin to the bottom of the conduction bands at the zone-boundary point k = (1, 0, 0) in the other. The least direct gap within one spin lies at the zone-boundary point k = (0.5, 0.5, 0). Here k is in the reciprocal axes of the conventional cell.", "Without a U, the gap in r²SCAN of a compound with moments on an open d shell can be several times too narrow."]}, "run_times": {"relaxation_and_ground_state": ["The learned potential PET-MAD, first guess at the structure, which DFT may not use (11 atoms): 25 s on 4 vCPUs (AMD EPYC).", "r²SCAN single point, 6 runs (11 atoms): from 9 s (45 k-points, spin-polarised) to 16 s (64 k-points, spin-polarised, light settings) on 4 vCPUs, summing to 79 s.", "r²SCAN single point, 8 runs (spin-polarised): from 5 s (22 atoms, 32 k-points, light settings) to 23 s (22 atoms, 128 k-points) on 16 vCPUs, summing to 98 s.", "r²SCAN relaxation (11 atoms, 45 k-points, spin-polarised, 6 steps): 6 s on 16 vCPUs (AMD EPYC).", "r²SCAN single point with band energies, 2 runs (11 atoms, 256 k-points, spin-polarised): 18 s (bands at 19 k-points) and 28 s (bands at 89 k-points) on 16 vCPUs (Intel Xeon).", "Together these used 47 vCPU-minutes."]}}